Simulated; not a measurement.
{"formula": "Cs2Sn2Sb2Te", "space_group": "C2/m", "property": "band gap", "method": {"name": "HSE06, without phonons or spin–orbit coupling, but for the values that name the coupling", "program": "dft", "known_error": "In our tests HSE06 closed several narrow gaps, of up to 0.3 eV, and an optical one of 0.75 eV. A zero can also be false where the real crystal has a lower symmetry."}, "notes": ["The calculation keeps the crystal's symmetry, so it could miss a gap that needs orbitals or charges to order, or atoms to pair."], "values": {"band_gap_eV": 0.0, "band_gap_with_spin_orbit_eV": 0.0}, "structure": {"cell": {"a": 15.92, "b": 4.792, "c": 9.777, "beta": 124.87}, "sites": [["Cs", "4i", 0.4432, 0, 0.2297], ["Sn", "4i", 0.1986, 0, 0.326], ["Sb", "4i", 0.1753, 0, 0.6017], ["Te", "2a", 0, 0, 0]], "relaxed_in": "r²SCAN+rVV10", "starting_structure": "a calculated one from the Alexandria database"}, "ground_state": {"method": "r²SCAN+rVV10", "program": "dft", "energy_above_hull_meV_per_atom": 103, "band_gap_eV": 0.0, "band_gap_with_spin_orbit_eV": 0.0, "magnetic_order": "none"}, "notes_on_the_results": {"notes": ["When HSE06 is made self-consistent with spin–orbit coupling, there is still no gap."]}, "run_times": {"this_property": ["HSE06 single point with band energies (7 atoms, 54 k-points, bands at 5 k-points): 24 s on 16 vCPUs (Intel Xeon).", "r²SCAN+SOC single point with band energies (7 atoms, 108 k-points, with a search for the band edges over many further k-points): 19 s on 16 vCPUs (Intel Xeon).", "HSE06+SOC single point with band energies (7 atoms, 54 k-points, bands at 4 k-points): 1.8 min on 32 vCPUs (Intel Xeon).", "r²SCAN single point (7 atoms, 36 k-points): 8 s on 4 vCPUs (Intel Xeon).", "r²SCAN single point (7 atoms, 288 k-points): 9 s on 16 vCPUs (Intel Xeon).", "r²SCAN single point with band energies (7 atoms, 144 k-points, bands at 218 k-points): 19 s on 16 vCPUs (Intel Xeon).", "Together these used 77 vCPU-minutes."]}}